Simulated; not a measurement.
{"formula": "CdZnGeSe4", "space_group": "I-4", "property": "band gap", "method": {"name": "HSE06, without phonons or spin–orbit coupling, but for the values that name the coupling", "program": "dft", "known_error": "In our tests on 150 semiconductors to which it gave 1 to 4 eV, HSE06 missed the measured gap by 0.3 eV on average, and was up to about 1 eV too narrow in ionic ones."}, "notes": ["The change that spin–orbit coupling makes to the gap is from HSE06 made self-consistent with it.", "In our tests on 16 gaps under 4 eV, HSE06 with the coupling was 0.2 eV narrower than measured on average, and it can be 1 eV narrower in an ionic crystal."], "values": {"band_gap_eV": 1.86, "gap_type": "direct", "valence_top_at": "Γ", "conduction_bottom_at": "Γ", "least_direct_gap_eV": 1.86, "band_gap_with_spin_orbit_eV": 1.72, "least_direct_gap_with_spin_orbit_eV": 1.72}, "structure": {"cell": {"a": 5.507, "c": 11.579}, "sites": [["Cd", "2a", 0, 0, 0], ["Zn", "2c", 0, 0.5, 0.25], ["Ge", "2d", 0, 0.5, 0.75], ["Se", "8g", 0.2109, 0.2279, 0.626]], "relaxed_in": "r²SCAN+rVV10", "starting_structure": "a calculated one, made by putting other elements into a structure from the Materials Project or the Crystallography Open Database and relaxing it with the learned potential PET-OMat"}, "ground_state": {"method": "r²SCAN+rVV10", "program": "dft", "energy_above_hull_meV_per_atom": 20, "band_gap_eV": 1.32, "magnetic_order": "none"}, "run_times": {"this_property": ["HSE06 single point with band energies (7 atoms, 75 k-points, bands at 2 k-points): 16 s on 16 vCPUs (Intel Xeon).", "r²SCAN+SOC single point with band energies (7 atoms, 32 k-points, with a search for the band edges over many further k-points): 8 s on 16 vCPUs (AMD EPYC).", "HSE06+SOC single point (7 atoms, 75 k-points): 65 s on 16 vCPUs (AMD EPYC).", "r²SCAN single point, 2 runs (7 atoms): 4 s (4×4×4 k-mesh) and 7 s (245 k-points) on 4 vCPUs (AMD EPYC).", "r²SCAN single point with band energies, 2 runs (7 atoms, 4×4×4 k-mesh): 6 s (bands at 7 k-points) and 9 s (bands at 49 k-points) on 4 vCPUs (AMD EPYC).", "Together these used 25 vCPU-minutes."]}}